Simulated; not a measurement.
{"material": "monolayer MoSe₂ on Co(0001)", "family": "contacts to monolayer semiconductors", "design": {"channel": "MoSe2", "contact": "Co", "face": null}, "system": "monolayer MoSe₂ on Co(0001)", "channel": "MoSe₂", "contact": "Co", "contact_structure": "hcp", "contact_face": "(0001)", "method": "One unstrained sheet on a slab of the contact, relaxed in r²SCAN+rVV10 by our DFT code, with 0.1 eV of Gaussian smearing, from a structure that the learned potential PET-MAD had chosen and relaxed. The free sheet's HSE06 band edges, with spin–orbit shifts from r²SCAN in VASP, are placed by the electrostatic potential at the sheet's innermost atoms. The values are the cells' weighted mean.", "check_against_measurements": {"summary": "Against published spectra of 18 monolayers on clean conductors (such as those of Bruix et al.), hole barriers were 0.20 eV off (root mean square, and 0.64 at worst), and the change from one channel to another 0.13 eV off, while three monolayer transistors' electron barriers (Xing et al. and Liu et al.) were 0.16 to 0.63 eV under the calculated ones. The change from one contact to another is much less sure: in those spectra it was 0.23 eV off, no better than predicting no change (0.20), and in devices, mostly of thicker flakes that were calculated as one sheet, it was 0.34 eV off against 0.42, a gain that rests on one laboratory's series, with only 5 of 14 large calculated changes measured at half their size or more. One more measured contact gave no result, as its relaxation didn't settle. A later comparison, with one spectrum each of MoSSe, WSSe, PtTe₂, phosphorene, arsenene and PbI₂ (such as that of Sakano et al.), was worse: their hole barriers were 0.38 eV off (0.73 for phosphorene), and a change of channel 0.41 eV, against 0.73 for predicting none. Beyond those, only the dichalcogenides of Mo and W, PtSe₂, InSe and GaSe were compared. The other properties, the metallic compounds and most of the other contacts weren't.", "properties": {"electron barrier": {"bar": "missed, with an error of 0.23 eV in a change of contact in spectra, against 0.20 for predicting no change, though it met the bar in devices and, over all the spectra, for a change of channel", "least_change_taken_as_resolved": "0.45 eV"}, "hole barrier": {"bar": "missed, with an error of 0.23 eV in a change of contact in spectra, against 0.20 for predicting no change, though it met the bar in devices and, over all the spectra, for a change of channel", "least_change_taken_as_resolved": "0.45 eV"}}, "failed": {"a barrier's change between two contacts, against spectra": "an error in a change of 0.23 eV, against a bar of 0.40 and 0.20 for predicting no change, though it beat that against devices"}}, "limits": "This is an ideal, clean and static contact to an undoped sheet, unlike a metal that is evaporated straight onto one. The free sheet's edges are moved rigidly, which leaves out the contact's screening of the gap and the mixing of their states. Barriers read from transistors can be far lower. Only pure Fe, Co and Ni have spin, and no charge density wave is looked for, though a contact's free top layer can relax into one. The sheet can shift one thin slab's work function by up to about 0.3 eV.", "caution": "Some of these results are doubtful; see the notes after them.", "definitions": "The electron barrier is the sheet's conduction edge less the Fermi level, and the hole barrier the Fermi level less its valence edge. The spacing is between the two facing planes of atoms. The work of separation parts the two without letting either relax.", "free_sheet": {"structure": "2H", "lattice_A": [3.304, 3.304], "ionisation_energy_eV": 5.622, "electron_affinity_eV": 3.817}, "values": {"electron_barrier_eV": 0.684, "hole_barrier_eV": 1.121, "work_function_of_slab_underside_eV": 5.002, "vacuum_level_change_on_adding_sheet_eV": -0.545, "rigid_work_of_separation_J_per_m2": 1.182, "spacing_between_outer_planes_A": 2.375}, "cells": [{"contact_thickness": "5 planes", "contact_strains": [0.0137, 0.0137], "area_A2": 37.81, "weight": 0.5, "values": {"electron_barrier_eV": 0.69, "hole_barrier_eV": 1.115, "work_function_of_slab_underside_eV": 4.985, "vacuum_level_change_on_adding_sheet_eV": -0.523, "rigid_work_of_separation_J_per_m2": 1.18, "spacing_between_outer_planes_A": 2.368}, "largest_force_eV_per_A": 0.034, "structure_from_learned_potential": {"cell_A": [[6.607, 0.0, 0.0], [-3.304, 5.722, 0.0], [0.0, 0.0, 27.16]], "symbols": ["Mo", "Se", "Se", "Mo", "Se", "Se", "Mo", "Se", "Se", "Mo", "Se", "Se", "Co", "Co", "Co", "Co", "Co", "Co", "Co", "Co", "Co", "Co", "Co", "Co", "Co", "Co", "Co", "Co", "Co", "Co", "Co", "Co", "Co", "Co", "Co", "Co", "Co", "Co", "Co", "Co", "Co", "Co", "Co", "Co", "Co", "Co", "Co"], "positions_A": [[0.722, 5.542, 18.477], [0.688, 7.46, 20.132], [0.724, 7.466, 16.835], [-0.938, 8.486, 18.477], [-0.96, 10.346, 20.16], [-0.956, 10.347, 16.626], [3.946, 5.571, 18.476], [4.02, 7.493, 20.128], [3.998, 7.525, 16.843], [2.341, 8.44, 18.52], [2.324, 10.364, 20.13], [2.313, 10.332, 16.843], [-0.019, -0.01, 14.6], [2.361, 0.816, 14.575], [0.476, 2.415, 14.623], [-1.388, 4.108, 14.622], [4.687, 1.649, 14.622], [2.834, 3.289, 14.601], [0.962, 4.892, 14.599], [-0.472, 1.362, 12.73], [1.888, 2.18, 12.73], [0.0, 3.815, 12.73], [-1.888, 5.45, 12.73], [4.248, 2.997, 12.73], [2.36, 4.632, 12.73], [3.776, 0.545, 12.73], [0.0, 0.0, 10.798], [2.36, 0.817, 10.798], [0.472, 2.452, 10.798], [-1.416, 4.087, 10.798], [4.72, 1.635, 10.798], [2.832, 3.27, 10.798], [0.944, 4.905, 10.798], [-0.472, 1.362, 8.866], [1.888, 2.18, 8.866], [0.0, 3.815, 8.866], [-1.888, 5.45, 8.866], [4.248, 2.997, 8.866], [2.36, 4.632, 8.866], [3.776, 0.545, 8.866], [0.0, 0.0, 7.0], [2.36, 0.817, 7.0], [0.472, 2.452, 7.0], [-1.416, 4.087, 7.0], [4.72, 1.635, 7.0], [2.832, 3.27, 7.0], [0.944, 4.905, 7.0]]}, "structure_after_dft": {"cell_A": [[6.607, 0.0, 0.0], [-3.304, 5.722, 0.0], [0.0, 0.0, 27.16]], "symbols": ["Mo", "Se", "Se", "Mo", "Se", "Se", "Mo", "Se", "Se", "Mo", "Se", "Se", "Co", "Co", "Co", "Co", "Co", "Co", "Co", "Co", "Co", "Co", "Co", "Co", "Co", "Co", "Co", "Co", "Co", "Co", "Co", "Co", "Co", "Co", "Co", "Co", "Co", "Co", "Co", "Co", "Co", "Co", "Co", "Co", "Co", "Co", "Co"], "positions_A": [[0.693, 5.569, 18.701], [0.694, 7.473, 20.37], [0.741, 7.478, 17.039], [-0.935, 8.448, 18.701], [-0.952, 10.354, 20.352], [-0.953, 10.353, 17.0], [3.992, 5.599, 18.7], [4.024, 7.497, 20.37], [3.996, 7.535, 17.039], [2.352, 8.446, 18.746], [2.337, 10.369, 20.37], [2.319, 10.326, 17.04], [-0.04, 0.003, 14.644], [2.36, 0.818, 14.601], [0.485, 2.393, 14.697], [-1.371, 4.129, 14.697], [4.661, 1.653, 14.697], [2.855, 3.304, 14.646], [0.964, 4.868, 14.646], [-0.472, 1.362, 12.731], [1.888, 2.18, 12.731], [0.0, 3.815, 12.731], [-1.888, 5.45, 12.731], [4.248, 2.997, 12.731], [2.36, 4.632, 12.731], [3.776, 0.545, 12.731], [0.0, 0.0, 10.731], [2.36, 0.817, 10.731], [0.472, 2.452, 10.731], [-1.416, 4.087, 10.731], [4.72, 1.635, 10.731], [2.832, 3.27, 10.731], [0.944, 4.905, 10.731], [-0.472, 1.362, 8.718], [1.888, 2.18, 8.718], [0.0, 3.815, 8.718], [-1.888, 5.45, 8.718], [4.248, 2.997, 8.718], [2.36, 4.632, 8.718], [3.776, 0.545, 8.718], [0.0, 0.0, 6.805], [2.36, 0.817, 6.805], [0.472, 2.452, 6.805], [-1.416, 4.087, 6.805], [4.72, 1.635, 6.805], [2.832, 3.27, 6.805], [0.944, 4.905, 6.805]]}}, {"contact_thickness": "6 planes", "contact_strains": [0.0137, 0.0137], "area_A2": 37.81, "weight": 0.5, "values": {"electron_barrier_eV": 0.678, "hole_barrier_eV": 1.127, "work_function_of_slab_underside_eV": 5.019, "vacuum_level_change_on_adding_sheet_eV": -0.567, "rigid_work_of_separation_J_per_m2": 1.184, "spacing_between_outer_planes_A": 2.382}, "largest_force_eV_per_A": 0.017, "structure_from_learned_potential": {"cell_A": [[6.607, 0.0, 0.0], [-3.304, 5.722, 0.0], [0.0, 0.0, 29.082]], "symbols": ["Mo", "Se", "Se", "Mo", "Se", "Se", "Mo", "Se", "Se", "Mo", "Se", "Se", "Co", "Co", "Co", "Co", "Co", "Co", "Co", "Co", "Co", "Co", "Co", "Co", "Co", "Co", "Co", "Co", "Co", "Co", "Co", "Co", "Co", "Co", "Co", "Co", "Co", "Co", "Co", "Co", "Co", "Co", "Co", "Co", "Co", "Co", "Co", "Co", "Co", "Co", "Co", "Co", "Co", "Co"], "positions_A": [[2.844, 5.213, 20.4], [2.823, 7.074, 22.082], [2.827, 7.076, 18.55], [1.201, 7.992, 20.4], [1.167, 9.91, 22.055], [1.203, 9.917, 18.76], [6.126, 5.168, 20.444], [6.108, 7.091, 22.054], [6.096, 7.059, 18.765], [4.427, 8.021, 20.399], [4.499, 9.942, 22.052], [4.478, 9.974, 18.765], [0.002, 0.019, 16.524], [2.389, 0.838, 16.545], [0.453, 2.442, 16.524], [-1.448, 4.101, 16.545], [4.738, 1.622, 16.522], [2.833, 3.269, 16.498], [0.949, 4.867, 16.546], [-0.472, 1.362, 14.653], [1.888, 2.18, 14.653], [0.0, 3.815, 14.653], [-1.888, 5.45, 14.653], [4.248, 2.997, 14.653], [2.36, 4.632, 14.653], [3.776, 0.545, 14.653], [0.0, 0.0, 12.722], [2.36, 0.817, 12.722], [0.472, 2.452, 12.722], [-1.416, 4.087, 12.722], [4.72, 1.635, 12.722], [2.832, 3.27, 12.722], [0.944, 4.905, 12.722], [-0.472, 1.362, 10.798], [1.888, 2.18, 10.798], [0.0, 3.815, 10.798], [-1.888, 5.45, 10.798], [4.248, 2.997, 10.798], [2.36, 4.632, 10.798], [3.776, 0.545, 10.798], [0.0, 0.0, 8.866], [2.36, 0.817, 8.866], [0.472, 2.452, 8.866], [-1.416, 4.087, 8.866], [4.72, 1.635, 8.866], [2.832, 3.27, 8.866], [0.944, 4.905, 8.866], [-0.472, 1.362, 7.0], [1.888, 2.18, 7.0], [0.0, 3.815, 7.0], [-1.888, 5.45, 7.0], [4.248, 2.997, 7.0], [2.36, 4.632, 7.0], [3.776, 0.545, 7.0]]}, "structure_after_dft": {"cell_A": [[6.607, 0.0, 0.0], [-3.304, 5.722, 0.0], [0.0, 0.0, 29.082]], "symbols": ["Mo", "Se", "Se", "Mo", "Se", "Se", "Mo", "Se", "Se", "Mo", "Se", "Se", "Co", "Co", "Co", "Co", "Co", "Co", "Co", "Co", "Co", "Co", "Co", "Co", "Co", "Co", "Co", "Co", "Co", "Co", "Co", "Co", "Co", "Co", "Co", "Co", "Co", "Co", "Co", "Co", "Co", "Co", "Co", "Co", "Co", "Co", "Co", "Co", "Co", "Co", "Co", "Co", "Co", "Co"], "positions_A": [[2.846, 5.175, 20.684], [2.828, 7.079, 22.336], [2.828, 7.078, 18.98], [1.17, 8.016, 20.684], [1.171, 9.92, 22.353], [1.217, 9.924, 19.021], [6.131, 5.172, 20.728], [6.117, 7.094, 22.352], [6.097, 7.052, 19.021], [4.468, 8.047, 20.684], [4.5, 9.945, 22.352], [4.473, 9.984, 19.021], [0.018, 0.033, 16.61], [2.398, 0.856, 16.665], [0.436, 2.452, 16.609], [-1.469, 4.101, 16.665], [4.739, 1.603, 16.61], [2.832, 3.27, 16.579], [0.958, 4.852, 16.665], [-0.472, 1.362, 14.715], [1.888, 2.18, 14.715], [0.0, 3.815, 14.715], [-1.888, 5.45, 14.715], [4.248, 2.997, 14.715], [2.36, 4.632, 14.715], [3.776, 0.545, 14.715], [0.0, 0.0, 12.656], [2.36, 0.817, 12.656], [0.472, 2.452, 12.656], [-1.416, 4.087, 12.656], [4.72, 1.635, 12.656], [2.832, 3.27, 12.656], [0.944, 4.905, 12.656], [-0.472, 1.362, 10.712], [1.888, 2.18, 10.712], [0.0, 3.815, 10.712], [-1.888, 5.45, 10.712], [4.248, 2.997, 10.712], [2.36, 4.632, 10.712], [3.776, 0.545, 10.712], [0.0, 0.0, 8.658], [2.36, 0.817, 8.658], [0.472, 2.452, 8.658], [-1.416, 4.087, 8.658], [4.72, 1.635, 8.658], [2.832, 3.27, 8.658], [0.944, 4.905, 8.658], [-0.472, 1.362, 6.752], [1.888, 2.18, 6.752], [0.0, 3.815, 6.752], [-1.888, 5.45, 6.752], [4.248, 2.997, 6.752], [2.36, 4.632, 6.752], [3.776, 0.545, 6.752]]}}], "notes_on_the_results": {"notes": ["the sheet is chemically bound, by over 1 J/m², so mixed states may lie in its gap, and the barriers only say where the free sheet's edges would lie"]}, "run_times": ["starting structure from the learned potential PET-MAD, 2 runs (47 to 54 atoms): 31 to 45 s each on 16 vCPUs (AMD EPYC, Intel Xeon).", "r²SCAN+rVV10 relaxation in our DFT code (47 atoms): 2,357 s on 16 vCPUs (Intel Xeon).", "r²SCAN+rVV10 single point in our DFT code, 2 runs (47 to 54 atoms): 526 to 1,308 s each on 60 vCPUs (AMD EPYC).", "r²SCAN+rVV10 single points on the whole and its two parts in our DFT code (47 atoms): 926 s on 16 vCPUs (Intel Xeon).", "r²SCAN+rVV10 relaxation in our DFT code (54 atoms): 890 s on 60 vCPUs (AMD EPYC).", "r²SCAN+rVV10 single points on the whole and its two parts in our DFT code (54 atoms): 292 s on 60 vCPUs (AMD EPYC)."]}